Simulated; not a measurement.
{"formula": "CePmS3", "space_group": "Pnma", "property": "relaxed structure and formation energy", "method": {"name": "r²SCAN", "program": "our DFT code", "known_error": "On compounds of trivalent lanthanides with 4f in the core in our tests, it missed measured volumes by 1.5% and five formation enthalpies by 0.1 eV per atom on average. Its competing phases and elements may have used any of our builds. Put on one zero, their energies agreed within 0.13 meV per atom in nine of ten, but about one magnetic run in fifty ended in another state."}, "notes": ["A learned potential took the relaxation's first steps, and DFT finished it. No distortion of lower symmetry was looked for, except any that an order of spins or orbitals brings, so the crystal may be unstable against one.", "The hull is built from a list of measured and predicted phases of these elements, in the same method. Most of those were relaxed by a learned potential and then loosely by DFT, which in a few left the potential's cell as it was.", "The density takes Pm's mass number as 145.", "A label such as S1 counts that element's sites, in the structure's order.", "The formation energy is relative to fcc Ce, double hcp Pm and orthorhombic S₈.", "Pm is calculated as trivalent, with its 4f electrons held in the core, so their moment and levels are left out. Its PAW file is pslibrary's, regenerated with an added f projector that was set by agreement with VASP.", "Holding 4f in the core leaves false steps in formation energy from one lanthanide to the next. The energy above the hull mostly cancels these steps. r²SCAN leaves the 4f electron of trivalent Ce at the Fermi level, which can make an insulator a metal. A partly filled 4f shell has several states in r²SCAN, and a calculation can end in one that is up to 0.1 eV per atom above the lowest. A frozen 4f shell overstates the lanthanides' contraction. In our r²SCAN tests against measured cells, insulators' volumes were typically 2% too large with Pr or Nd and 1 to 2% too small with Dy to Tm, against 0.5% too large with Y, La or Lu.", "Promethium has no stable isotope, so this crystal is radioactive.", "Its gap is called direct or indirect in the zone of the magnetic cell, which is 4 times as large as the crystal's primitive cell and folds its bands.", "Beside the open 4f shell of trivalent Ce, Eu or Yb, the gap in r²SCAN usually opens at the 4f levels, and was 4 to 8 times too narrow in our tests on five oxides.", "r²SCAN can choose the wrong magnetic order, or give one to a crystal that really has none.", "The moment on Ce is the spin alone, without the orbital moment, which opposes the spin and is usually larger."], "structure": {"cell": {"a": 7.503, "b": 4.068, "c": 15.637}, "sites": [["Ce", "4c", 0.1427, 0.25, 0.2034], ["Pm", "4c", 0.2655, 0.25, 0.956], ["S", "4c", 0.0108, 0.25, 0.3929], ["S", "4c", 0.1486, 0.25, 0.7812], ["S", "4c", 0.374, 0.25, 0.5661]], "relaxed_in": "r²SCAN", "before_relaxation": {"source": "a calculated one from the Alexandria database", "space_group": "Pnma", "cell": {"a": 7.478, "b": 4.027, "c": 15.489}, "sites": [["Ce", "4c", 0.1382, 0.25, 0.2061], ["Pm", "4c", 0.2634, 0.25, 0.9564], ["S", "4c", 0.0096, 0.25, 0.3917], ["S", "4c", 0.1482, 0.25, 0.7798], ["S", "4c", 0.3746, 0.25, 0.5686]]}}, "values": {"formation_energy_eV_per_atom": -2.413, "energy_above_hull_meV_per_atom": 0, "band_gap_eV": 0.22, "gap_is_direct": true, "least_direct_gap_eV": 0.22, "density_g_per_cm3": 5.3, "volume_Å3_per_atom": 23.87, "magnetic_order_without_the_4f_moments_of_Pm": "antiferromagnetic", "kind_of_order_is_decided_in_this_method": true, "net_moment_without_the_4f_moments_of_Pm_μB_per_formula_unit": 0.0, "dimensions_of_bonding": 3, "is_polar": false, "nearest_neighbours_Å": {"Pm–S": 2.82, "Ce–S": 2.84}, "neighbours": {"Ce": "8 S at 2.84 to 3.15 Å", "Pm": "7 S at 2.82 to 3.00 Å", "S1": "3 Pm (2 at 2.82 and 1 at 3.00 Å) and 2 Ce at 3.12 and 3.15 Å", "S2": "4 Ce (2 at 2.84 and 2 at 3.00 Å) and 1 Pm at 2.87 Å", "S3": "3 Pm (2 at 2.86 and 1 at 2.96 Å) and 2 Ce at 2.96 Å"}, "shortest_distances_of_other_pairs_Å": {"Ce–Pm": 3.98}, "lowest_mixture_of_other_formulas": [{"formula": "Ce2S3", "space_group": "Pnma", "share_of_atoms": 0.5, "formation_energy_eV_per_atom": -2.422, "structure_is_from": "the Materials Project"}, {"formula": "Pm2S3", "space_group": "Pnma", "share_of_atoms": 0.5, "formation_energy_eV_per_atom": -2.397, "structure_is_by_analogy": true}], "energy_above_that_mixture_meV_per_atom": -4}, "notes_on_the_results": {"notes": ["Through its 8 S, Ce shares faces with 4 Ce and 1 Pm, edges with 4 Pm, and corners with 4 Ce and 5 Pm. Through its 7 S, Pm shares a face with 1 Ce, edges with 4 Ce and 6 Pm, and corners with 5 Ce.", "Learned potentials relaxed some other structures of this formula and put them higher, and DFT didn't calculate them, so one may still be lower. The nearest are in space groups P2_1/m and Cmcm, and are estimated to lie about 25 and 45 meV per atom higher.", "The relaxed crystal is itself among the listed phases, one built by analogy with a form of CeDyS₃.", "In its magnetic order, a distortion shifts atoms by up to 0.03 Å, which is averaged out in the structure that is given. Before that averaging, Ce has 8 S at 2.82 to 3.15 Å."]}, "run_times": {"relaxation_and_ground_state": ["The learned potential PET-OMat, first guess at the structure, which DFT may not use (20 atoms): 6 s on 4 vCPUs (Intel Xeon).", "Our DFT code, r²SCAN single point, 9 runs (20 atoms, spin-polarised): from 4.3 min to 39 min (both of those: 24 k-points, light settings) on 4 vCPUs (Intel Xeon), summing to 1.7 h.", "Our DFT code, r²SCAN single point, 10 runs (spin-polarised): from 1.8 min (40 atoms, 18 k-points, light settings) to 11 min (80 atoms, 24 k-points, light settings) on 16 vCPUs, summing to 57 min.", "Our DFT code, r²SCAN single point (80 atoms, 30 k-points, spin-polarised): 14 min on 32 vCPUs (Intel Xeon).", "Our DFT code, r²SCAN relaxation (20 atoms, 100 k-points, spin-polarised, 9 steps): 23 min on 16 vCPUs (Intel Xeon).", "Our DFT code, r²SCAN relaxation, 2 runs (spin-polarised): 88 min (40 atoms, 24 k-points, 10 steps) and 2.2 h (80 atoms, 12 k-points, 8 steps) on 32 vCPUs (Intel Xeon).", "Our DFT code, r²SCAN single point (20 atoms, 24 k-points, light settings): 39 s on 4 vCPUs (Intel Xeon).", "Our DFT code, r²SCAN single point (40 atoms, 16 k-points, spin-polarised, light settings): 92 s on 16 vCPUs (Intel Xeon).", "Our DFT code, r²SCAN relaxation, with its SCF unconverged, 2 runs (spin-polarised): 5.1 min (40 atoms, 24 k-points) and 15 min (80 atoms, 12 k-points) on 16 vCPUs (Intel Xeon).", "Our DFT code, r²SCAN single point with band energies, 2 runs (80 atoms, 30 k-points, spin-polarised): 22 min (bands at 5 k-points) and 44 min (bands at 47 k-points) on 16 vCPUs (Intel Xeon).", "Together these used 177 vCPU-hours."]}}